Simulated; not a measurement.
{"formula": "C13H20ClN3O2", "space_group": "P-1", "property": "band gap", "method": {"name": "HSE06, without phonons or spin–orbit coupling, but for the values that name the coupling", "program": "dft", "known_error": ""}, "notes": ["Coordinates of k are in the reciprocal axes of the conventional cell."], "caution": "The crystal's structure or ground state is in some doubt; see the notes after the results.", "structure": {"cell": {"a": 7.329, "b": 8.346, "c": 11.434, "alpha": 89.01, "beta": 83.48, "gamma": 77.98}, "sites": [["C", "2i", -0.0226, 0.0061, 0.2088], ["C", "2i", 0.0428, 0.8721, 0.8777], ["C", "2i", 0.175, 0.0177, 0.716], ["C", "2i", 0.1661, 0.7674, 0.4504], ["C", "2i", 0.1291, 0.1504, 0.0496], ["C", "2i", 0.1774, 0.575, 0.6236], ["C", "2i", 0.2225, 0.7784, 0.888], ["C", "2i", 0.2423, 0.3054, 0.882], ["C", "2i", 0.2872, 0.6351, 0.5169], ["C", "2i", 0.2994, 0.4502, 0.6958], ["C", "2i", 0.3531, 0.9205, 0.7253], ["C", "2i", 0.3771, 0.8019, 0.8132], ["C", "2i", 0.3272, 0.1549, 0.3538], ["H", "2i", 0.0292, 0.6902, 0.0615], ["H", "2i", 0.0564, 0.7188, 0.4147], ["H", "2i", 0.0394, 0.4434, 0.7992], ["H", "2i", 0.0644, 0.5216, 0.5957], ["H", "2i", 0.0998, 0.8712, 0.5082], ["H", "2i", 0.1092, 0.6795, 0.6806], ["H", "2i", 0.1607, 0.1109, 0.6487], ["H", "2i", 0.1147, 0.9293, 0.2148], ["H", "2i", 0.2491, 0.8116, 0.3763], ["H", "2i", 0.247, 0.6839, 0.9542], ["H", "2i", 0.2399, 0.1152, 0.4273], ["H", "2i", 0.3499, 0.5327, 0.4569], ["H", "2i", 0.2705, 0.1414, 0.2712], ["H", "2i", 0.3619, 0.338, 0.6447], ["H", "2i", 0.3341, 0.2833, 0.3653], ["H", "2i", 0.4034, 0.6826, 0.5455], ["H", "2i", 0.4148, 0.5005, 0.7227], ["H", "2i", 0.4533, 0.1624, 0.9542], ["H", "2i", 0.5136, 0.7264, 0.8234], ["H", "2i", 0.5228, 0.3002, 0.8488], ["O", "2i", 0.2861, 0.0751, 0.0677], ["O", "2i", 0.4916, 0.9495, 0.6452], ["N", "2i", 0.1038, 0.2625, 0.9592], ["N", "2i", 0.1827, 0.4104, 0.7993], ["N", "2i", 0.4214, 0.2441, 0.889], ["Cl", "2i", 0.2522, 0.5495, 0.1655]], "relaxed_in": "r²SCAN+rVV10", "starting_structure": "a measured one from the Crystallography Open Database"}, "values": {"band_gap_eV": 3.97, "gap_type": "indirect, but nearly direct", "valence_top_at": "zone-boundary point k = (0.5, 0, 0.5)", "conduction_bottom_at": "zone-boundary point k = (0, 0.5, −0.5)", "least_direct_gap_eV": 4.0, "least_direct_gap_at": "zone-boundary point k = (0, 0.5, −0.5)", "band_gap_with_spin_orbit_eV": 3.98}, "ground_state": {"method": "r²SCAN+rVV10", "program": "dft", "energy_above_hull_meV_per_atom": 139, "band_gap_eV": 3.21, "magnetic_order": "none"}, "notes_on_the_results": {"notes": ["The gap with spin–orbit coupling is HSE06's, plus the 0.01 eV that the coupling adds to the gap in r²SCAN on this structure.", "The remaining notes are on the crystal's structure and ground state.", "The crystal's relaxation moved far from the starting structure.", "Its volume ends 8% smaller and its cell's c ends 7% shorter than in the measured structure from which it began. The calculation leaves out thermal and zero-point expansion."]}, "run_times": {"this_property": ["HSE06 single point with band energies (78 atoms, 12 k-points, bands at 6 k-points): 45 s on 32 vCPUs (Intel Xeon).", "r²SCAN single point, 2 runs (78 atoms): 10 s (18 k-points) and 28 s (60 k-points) on 16 vCPUs (Intel Xeon).", "r²SCAN single point with band energies, 2 runs (78 atoms, 18 k-points): 34 s (bands at 66 k-points) and 35 s (bands at 39 k-points) on 16 vCPUs (Intel Xeon).", "r²SCAN+SOC single point with band energies (78 atoms, 18 k-points, with a search for the band edges over many further k-points): 41 s on 16 vCPUs (Intel Xeon).", "Together these used 63 vCPU-minutes.", "Of these, the runs added for a study of the band edges with spin–orbit coupling (methods run: r²SCAN, r²SCAN+SOC) used 39 vCPU-minutes.", "A calculation may also rest on runs that weren't added for it."]}}